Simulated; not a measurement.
{"formula": "Cu4SnP10", "space_group": "R3m", "property": "elastic stiffness", "method": {"name": "r²SCAN, from the stresses under strains of about 1% with the atoms relaxed, at 0 K", "program": "dft", "known_error": "In our tests of r²SCAN on semiconductors and insulators without moments, the bulk modulus was typically 6% from the measured one (167 crystals), and the shear modulus 4%, mostly too high (57)."}, "notes": ["The constants are the independent ones, in Voigt's notation, with x along a and y in the plane of a and b.", "The first three moduli are a polycrystal's, as Hill's means of Reuss's and Voigt's bounds, and they give the sound speeds and the Debye temperature. The hydrostatic bulk modulus is a single crystal's, in the limit of zero pressure. The minimum conductivity is Cahill's estimate of what vibrations alone would carry in the same solid fully disordered, at high temperature, and isn't the crystal's.", "An elastically stable crystal can still have unstable vibrations.", "The values leave out spin–orbit coupling."], "values": {"bulk_modulus_GPa": 66.2, "shear_modulus_GPa": 58.9, "young_modulus_GPa": 136, "poisson_ratio": 0.16, "elastically_stable": true, "elastic_constants_GPa": {"C11": 145, "C12": 23.4, "C13": 18.6, "C33": 188, "C44": 55.0, "C14": 17.9}, "density_g_per_cm3": 4.18, "hydrostatic_bulk_modulus_GPa": 65.9, "bulk_modulus_bounds_GPa": [65.9, 66.5], "shear_modulus_bounds_GPa": [55.8, 61.9], "universal_anisotropy_index": 0.56, "bulk_over_shear_modulus": 1.12, "young_moduli_along_x_y_z_GPa": [132, 132, 184], "linear_compressibilities_along_x_y_z_per_TPa": [5.48, 5.48, 4.23], "longitudinal_sound_speed_km_per_s": 5.89, "transverse_sound_speed_km_per_s": 3.75, "mean_sound_speed_km_per_s": 4.13, "debye_temperature_K": 468, "minimum_lattice_thermal_conductivity_W_per_m_K": 1.1}, "structure": {"cell": {"a": 7.276, "c": 17.762}, "sites": [["Cu", "3a", 0, 0, 0], ["Cu", "9b", 0.1632, 0.8368, 0.2067], ["Sn", "3a", 0, 0, 0.4279], ["P", "3a", 0, 0, 0.873], ["P", "9b", 0.1631, 0.8369, 0.832], ["P", "9b", 0.1647, 0.8353, 0.7092], ["P", "9b", 0.1713, 0.8287, 0.3326]], "relaxed_in": "r²SCAN", "starting_structure": "a calculated one from the Materials Project"}, "ground_state": {"method": "r²SCAN", "program": "dft", "energy_above_hull_meV_per_atom": 0, "magnetic_order": "none"}, "notes_on_the_results": {"notes": ["The remaining notes are on the crystal's structure and ground state.", "At its size, the gap in r²SCAN is typically 20 to 40% too narrow, by our tests, and can be under half the real one."]}, "run_times": {"this_property": ["r²SCAN relaxation in a fixed cell for the elastic constants, 5 runs (15 atoms, 6×6×6 k-mesh): from 18 s (4 steps) to 56 s (5 steps) on 16 vCPUs (AMD EPYC), summing to 3.6 min."]}}